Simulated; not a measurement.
{"material": "amorphous Hf₅₄Al₄₆ oxynitride with 50% N", "nominal_atomic_percent": {"Al": 19.04, "Hf": 22.35, "N": 29.3, "O": 29.3}, "how_its_cells_were_made": "The learned potential PET-MAD-S 1.6 cooled 6 melts of about 99 atoms (starting temperature 4300 to 4400 K) at 94 to 97 K/ps, with its pressure corrected to DFT's, to 45% of their starting temperature, and then to 300 K in a few ps. VASP, in r²SCAN+rVV10 without spin, then relaxed each glass's atoms and volume at 0 K. Springs kept the hot anions from pairing. So fast a quench leaves more disorder than a real glass has, and the composition may really crystallise or unmix.", "cell": "Number 6 of 6. One cell's values scatter about the glass's.", "atoms_in_the_cell": {"Al": 18, "Hf": 22, "N": 28, "O": 29}, "structure": {"method": "A learned potential's quench, last relaxed in r²SCAN+rVV10 by our DFT code.", "cubic_cell_side_angstrom": 10.543, "positions_angstrom": {"Al": [[9.37, 0.48, 5.1], [1.41, 3.01, 4.52], [9.3, 0.86, 7.96], [1.98, 10.25, 9.52], [9.03, 6.49, 10.22], [8.2, 0.55, 2.69], [4.39, 6.79, 4.75], [2.01, 9.57, 1.81], [1.11, 3.3, 8.87], [1.14, 7.64, 9.76], [6.08, 5.62, 9.2], [2.8, 6.55, 2.31], [5.1, 4.34, 3.35], [4.11, 9.77, 5.57], [3.13, 5.13, 9.74], [3.94, 1.63, 3.81], [3.88, 7.6, 7.59], [6.82, 2.8, 8.27]], "Hf": [[4.6, 0.61, 8.87], [7.77, 9.55, 0.14], [9.83, 8.32, 7.48], [4.37, 7.66, 10.35], [7.15, 6.67, 1.91], [9.71, 3.33, 6.53], [6.82, 5.25, 6.06], [1.73, 8.18, 4.72], [1.45, 0.86, 6.54], [10.18, 1.37, 0.5], [0.74, 4.53, 1.6], [10.03, 8.31, 2.39], [4.18, 3.39, 6.7], [2.78, 1.99, 1.19], [8.25, 3.47, 3.39], [6.57, 1.13, 5.73], [5.58, 3.38, 0.69], [5.06, 9.53, 2.61], [1.59, 5.76, 7.15], [6.57, 8.75, 7.72], [7.63, 8.27, 4.8], [10.16, 5.87, 4.49]], "N": [[1.16, 6.58, 3.24], [4.21, 2.03, 10.33], [7.94, 1.57, 4.27], [3.21, 6.58, 6.17], [4.8, 5.21, 10.47], [8.17, 2.09, 7.22], [6.79, 4.55, 2.4], [8.59, 4.51, 5.31], [5.08, 0.32, 4.44], [4.57, 9.33, 7.24], [5.34, 1.87, 7.4], [2.65, 6.87, 8.99], [10.07, 10.25, 6.68], [4.22, 5.91, 3.2], [4.47, 2.81, 2.48], [0.09, 1.92, 5.23], [6.25, 4.49, 7.8], [0.37, 7.2, 6.05], [5.42, 7.23, 8.61], [2.68, 4.1, 8.22], [7.29, 9.88, 6.11], [1.03, 3.02, 0.15], [5.46, 4.01, 5.16], [1.0, 9.39, 3.34], [2.92, 2.23, 5.37], [8.59, 7.82, 0.9], [1.46, 0.37, 0.6], [8.71, 6.96, 3.5]], "O": [[8.14, 7.35, 6.62], [3.4, 8.24, 1.74], [2.33, 5.58, 0.84], [8.87, 9.72, 3.85], [9.31, 10.24, 1.47], [9.03, 0.54, 9.65], [3.56, 9.48, 9.9], [7.42, 5.87, 10.27], [0.91, 9.1, 8.75], [8.95, 2.12, 1.92], [6.96, 2.73, 10.0], [2.59, 0.79, 8.26], [1.73, 2.99, 2.78], [10.28, 6.87, 9.0], [0.28, 1.9, 8.08], [8.31, 8.66, 8.86], [1.01, 4.47, 5.54], [6.71, 0.01, 1.84], [0.97, 8.21, 0.85], [10.07, 4.27, 3.2], [0.01, 4.44, 7.99], [9.87, 5.37, 0.68], [5.97, 7.03, 5.52], [6.34, 8.13, 3.27], [3.34, 0.31, 2.44], [2.33, 9.83, 5.81], [5.96, 8.26, 0.83], [6.3, 10.13, 9.28], [3.87, 8.48, 4.31]]}}, "density": {"method": "The volume that VASP's r²SCAN+rVV10 gave after the learned potential's quench.", "known_error": "It was 4% from the measured density (root mean square) in 45 oxide glasses and dense films.", "g_per_cm3": 7.46}, "thermal_conductivity": {"method": "Calculated by the harmonic theory of Allen and Feldman, in r²SCAN+rVV10 without spin, by our plane-wave PAW DFT code. That relaxed the cell's atoms again at its volume, to 0.003 eV/Å, and found its force constants by perturbation theory, at 500 eV and Γ. They were interpolated to 4×4×4 wavevectors, with the long-ranged forces of the Born charges. A mode's diffusivity sums its couplings to the others by the heat flux, and we gave that sum's delta function a Gaussian's standard deviation of 1.4 meV, which is four spacings of the lower half of the modes. The modes have Bose–Einstein statistics, and the structure is frozen at every temperature. Anharmonicity, the long free paths of sound waves, any electrons' heat and a film's interfaces are left out.", "known_error": "It usually reads low, and it failed its check on films. For about 55 bulk oxide glasses at room temperature, it gave a median 0.8 of the measured value, and 0.65 to 1.1 for eight in ten. About a quarter of those were measured as diffusivities, which we multiplied by our own heat capacities. For 19 oxide and nitride films the median was 0.8 too, but that range was 0.5 to 1.6, and it predicted the changes between one laboratory's films no better than assuming none. In–Zn and In–Ga–Zn oxides read 0.45 to 0.75, and no oxide of Hf or Zr could be checked. Other temperatures are nearly unchecked, and the cold values can be much lower still, as Si₃N₄'s was at 100 K.", "at_300_k_w_per_m_k": 0.792, "along_x_y_and_z_at_300_k_w_per_m_k": [0.826, 0.727, 0.822], "by_temperature_w_per_m_k": {"100 K": 0.35, "150 K": 0.499, "200 K": 0.623, "250 K": 0.719, "300 K": 0.792, "400 K": 0.887, "500 K": 0.942, "600 K": 0.976}}, "dielectric_response": {"method": "Perturbation theory in r²SCAN+rVV10 by our DFT code, on a shifted 2×2×2 mesh, with the ions' part from the harmonic modes at Γ. One soft mode can dominate that part in a cell.", "known_error": "These weren't themselves checked against measurements. In 356 oxide cells both constants were a median 2% above those of a method in VASP, whose static constant erred by about 25% against measured oxides. That one was 1.6 to 1.8 times too high for five of nine films with much La or Zr, and only 0.4 to 0.6 of the four highest measured constants, those of Nb₂O₅, SrTa₂O₆, LaLuO₃ and a bismuth borate.", "electronic_dielectric_constant": 4.98, "static_dielectric_constant": 19.3, "mean_born_charges_e": {"Al": 2.78, "Hf": 4.77, "N": -2.96, "O": -2.49}}, "run_times": ["r²SCAN+rVV10 relaxation, perturbation theory with a field and Allen–Feldman sums in our DFT code (97 atoms): 653 s on 16 vCPUs (AMD EPYC)."]}